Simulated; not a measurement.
{"material": "amorphous Zr₀.₈Hf₀.₂O₁.₂₂N₀.₅₂ on Ge", "family": "amorphous insulators on silicon, germanium and other cubic channels", "design": {"channel": "Ge", "host": "Zr", "guest": "Hf", "share": 0.2, "nitrogen": 0.3}, "what": "one periodic stack of amorphous Zr₀.₈Hf₀.₂O₁.₂₂N₀.₅₂ and Ge(001), with two interfaces", "formula": "Hf9Zr37Ge88N28O66", "method": "A stack is periodic, with two abrupt interfaces on Ge(001), and has no native oxide, interlayer, hydrogen or fixed charge. The insulator has just enough extra anions to take the electrons of the faces' cut bonds. The insulator was melted and quenched between the faces by the learned potential PET-MAD, with every mass set to 25 u, under restraints that keep the channel whole, its back bonds free of anions, the anions apart and the film unpolarised. Then r²SCAN relaxed it for up to about eight steps at one k-point, with the channel's inner planes held, and lined up the two sides by the potentials at their atoms. The insulator's edges are medians over 6 cells of the glass alone, which PET-MAD quenched and r²SCAN relaxed. They are from PBE0 with 1/ε∞ of exact exchange, in one snapshot of PET-MAD's zero-point and 300 K vibrations. The channel's edges are HSE06's at r²SCAN's lattice, with the valence edge raised as spin–orbit coupling raises r²SCAN's. The code is our DFT code, but for the channel's lattice and spin–orbit shift and the glass's ε∞, which are VASP's.", "check_against_measurements": {"summary": "This method failed its check, against internal photoemission from one group on 12 channels and photoemission from seven groups on silicon. Between channels, a change in the insulator's conduction edge over the channel's valence edge was 0.68 eV off (root mean square), where 0.5 was allowed and predicting no change gives 0.70. A change of insulator was 0.69 eV off for electrons, against 0.64, and 0.87 for holes, against 0.92. Without silica, both were about twice as far off as predicting no change. Against internal photoemission, the conduction edges of insulators other than silica lay 0.5 eV too low on silicon, on average, and 0.5 eV too high on germanium. Barriers for holes were 0.7 eV too high on average, and Al₂O₃'s and HfO₂'s on silicon 0.9 to 2.3 eV too high. Nine of the alloy channels weren't compared, SiGe among them. The channel's gap, which the barrier for electrons subtracts, is unchecked, as are the density, the permittivity and the bonds.", "properties": {}}, "caveats": ["The potential feels no long-range field, and it sets where the ions near the interface end up, and so the interface's dipole. Melting eight pairs again in r²SCAN moved their mean barriers by up to 0.7 eV, and the standard errors leave that out.", "A stack has a gap if r²SCAN gives it over 0.3 eV at its one k-point. The others are averaged in, and the mean is unsound if they are the majority.", "By our own rule, a cell is partly crystallised if its cations' strongest Bragg peak is over half a perfect crystal's. Glassy ones have 0.15 to 0.4 of it, and some lie between.", "The hybrid's gaps of these glasses can miss those of real films by about 2 eV either way. Silica's is 9.9 eV against a measured 8.9 (Afanas'ev and Stesmans, 2000)."], "this_stack": {"electron_barrier_ev": 1.288, "hole_barrier_ev": 2.084, "r2scan_gap_at_one_k_point_ev": 0.577}, "mean_of_all_stacks": {"electron_barrier_ev": 1.471, "hole_barrier_ev": 1.901, "percent_with_a_gap": 60.0}, "partly_crystallised": false, "strongest_bragg_peak_of_the_cations": 0.26, "mean_atom_of_the_channel_faces": {"bonds_to_insulator_anions": 1.938, "bonds_to_insulator_cations": 0.062, "bonds_along_the_face": 0.0, "share_with_under_four_bonds": 0.062}, "largest_force_left_ev_angstrom": 0.096, "quench_ps": 13.8, "structure_from_learned_potential": {"lattice_angstrom": [[11.361, 0.0, 0.0], [0.0, 11.361, 0.0], [0.0, 0.0, 31.204]], "sites_fractional": [["Ge", 0.9996, 0.0191, 0.458], ["Ge", 0.2228, 0.2279, 0.4662], ["Ge", 0.9802, 0.4805, 0.4562], ["Ge", 0.2686, 0.7833, 0.4525], ["Ge", 0.4702, 0.9902, 0.4659], ["Ge", 0.7591, 0.2798, 0.459], ["Ge", 0.5119, 0.5235, 0.4561], ["Ge", 0.8117, 0.8054, 0.4566], ["Ge", 0.126, 0.3666, 0.4127], ["Ge", 0.3672, 0.1301, 0.4151], ["Ge", 0.1233, 0.8916, 0.4092], ["Ge", 0.3747, 0.6333, 0.41], ["Ge", 0.6249, 0.3854, 0.4111], ["Ge", 0.8692, 0.1358, 0.4111], ["Ge", 0.6301, 0.8879, 0.4171], ["Ge", 0.8881, 0.638, 0.4112], ["Ge", 0.9999, 0.2519, 0.3647], ["Ge", 0.2544, 0.0069, 0.3645], ["Ge", 0.0088, 0.7557, 0.3639], ["Ge", 0.2488, 0.4979, 0.3668], ["Ge", 0.4979, 0.251, 0.3676], ["Ge", 0.7483, 0.0039, 0.3662], ["Ge", 0.5102, 0.7571, 0.3668], ["Ge", 0.7549, 0.5104, 0.3658], ["Ge", 0.125, 0.125, 0.3186], ["Ge", 0.375, 0.375, 0.3186], ["Ge", 0.125, 0.625, 0.3186], ["Ge", 0.375, 0.875, 0.3186], ["Ge", 0.625, 0.125, 0.3186], ["Ge", 0.875, 0.375, 0.3186], ["Ge", 0.625, 0.625, 0.3186], ["Ge", 0.875, 0.875, 0.3186], ["Ge", 0.0, 0.0, 0.2731], ["Ge", 0.25, 0.25, 0.2731], ["Ge", 0.0, 0.5, 0.2731], ["Ge", 0.25, 0.75, 0.2731], ["Ge", 0.5, 0.0, 0.2731], ["Ge", 0.75, 0.25, 0.2731], ["Ge", 0.5, 0.5, 0.2731], ["Ge", 0.75, 0.75, 0.2731], ["Ge", 0.125, 0.375, 0.2276], ["Ge", 0.375, 0.125, 0.2276], ["Ge", 0.125, 0.875, 0.2276], ["Ge", 0.375, 0.625, 0.2276], ["Ge", 0.625, 0.375, 0.2276], ["Ge", 0.875, 0.125, 0.2276], ["Ge", 0.625, 0.875, 0.2276], ["Ge", 0.875, 0.625, 0.2276], ["Ge", 0.0, 0.25, 0.182], ["Ge", 0.25, 0.0, 0.182], ["Ge", 0.0, 0.75, 0.182], ["Ge", 0.25, 0.5, 0.182], ["Ge", 0.5, 0.25, 0.182], ["Ge", 0.75, 0.0, 0.182], ["Ge", 0.5, 0.75, 0.182], ["Ge", 0.75, 0.5, 0.182], ["Ge", 0.125, 0.125, 0.1365], ["Ge", 0.375, 0.375, 0.1365], ["Ge", 0.125, 0.625, 0.1365], ["Ge", 0.375, 0.875, 0.1365], ["Ge", 0.625, 0.125, 0.1365], ["Ge", 0.875, 0.375, 0.1365], ["Ge", 0.625, 0.625, 0.1365], ["Ge", 0.875, 0.875, 0.1365], ["Ge", 0.0073, 1.0, 0.0899], ["Ge", 0.2618, 0.2397, 0.0865], ["Ge", 0.0115, 0.4936, 0.0901], ["Ge", 0.2541, 0.7426, 0.0893], ["Ge", 0.5056, 0.9916, 0.0891], ["Ge", 0.7466, 0.2541, 0.0922], ["Ge", 0.5014, 0.4968, 0.0854], ["Ge", 0.7457, 0.7502, 0.0915], ["Ge", 0.1399, 0.3682, 0.0413], ["Ge", 0.394, 0.1079, 0.0366], ["Ge", 0.1314, 0.8675, 0.0433], ["Ge", 0.3693, 0.6176, 0.0382], ["Ge", 0.6357, 0.3684, 0.0381], ["Ge", 0.8773, 0.1344, 0.0504], ["Ge", 0.6313, 0.8712, 0.0409], ["Ge", 0.8757, 0.6237, 0.0512], ["Ge", 0.9793, 0.2751, 0.002], ["Ge", 0.2852, 0.948, 0.9924], ["Ge", 0.9608, 0.7791, 0.0059], ["Ge", 0.247, 0.4895, 0.9865], ["Ge", 0.574, 0.1893, 0.9942], ["Ge", 0.7746, 0.0017, 0.0019], ["Ge", 0.4952, 0.7469, 0.9929], ["Ge", 0.7989, 0.4816, 0.9989], ["Zr", 0.256, 0.5082, 0.8879], ["N", 0.9515, 0.7366, 0.6642], ["O", 0.5582, 0.2268, 0.8516], ["O", 0.546, 0.1402, 0.6204], ["O", 0.6388, 0.8686, 0.7848], ["Zr", 0.8918, 0.1312, 0.6074], ["O", 0.0024, 0.2274, 0.7174], ["N", 0.3377, 0.0777, 0.7936], ["Hf", 0.6381, 0.1469, 0.6768], ["O", 0.1077, 0.2064, 0.8786], ["Hf", 0.3108, 0.6103, 0.7716], ["O", 0.0831, 0.4509, 0.881], ["Zr", 0.3142, 0.8515, 0.8915], ["O", 0.9828, 0.7089, 0.9543], ["O", 0.1733, 0.3482, 0.6858], ["O", 0.1419, 0.5528, 0.9499], ["O", 0.7454, 0.2849, 0.6347], ["N", 0.0565, 0.2238, 0.8015], ["O", 0.979, 0.4727, 0.7164], ["N", 0.5381, 0.5472, 0.5108], ["Zr", 0.1569, 0.6152, 0.5418], ["Zr", 0.6574, 0.5935, 0.9079], ["Hf", 0.5548, 0.8182, 0.7284], ["Zr", 0.2338, 0.2052, 0.8276], ["O", 0.5581, 0.9925, 0.695], ["O", 0.1771, 0.5046, 0.7864], ["O", 0.387, 0.5552, 0.8288], ["N", 0.3773, 0.8645, 0.483], ["O", 0.2499, 0.4663, 0.5573], ["O", 0.2564, 0.2802, 0.7647], ["O", 0.978, 0.9806, 0.8965], ["N", 0.6939, 0.1052, 0.9666], ["N", 0.6795, 0.0276, 0.8666], ["N", 0.3273, 0.342, 0.8594], ["O", 0.043, 0.0581, 0.6384], ["Zr", 0.4153, 0.2665, 0.6329], ["N", 0.8753, 0.8945, 0.9782], ["O", 0.4726, 0.3645, 0.7705], ["Zr", 0.7918, 0.5371, 0.8134], ["O", 0.3306, 0.1262, 0.6807], ["Zr", 0.1432, 0.1556, 0.5496], ["O", 0.2016, 0.7489, 0.7785], ["N", 0.3637, 0.4584, 0.6319], ["N", 0.9793, 0.2243, 0.5568], ["O", 0.9909, 0.7036, 0.8747], ["O", 0.5853, 0.5051, 0.6795], ["Hf", 0.1087, 0.0946, 0.9261], ["O", 0.2424, 0.1793, 0.9555], ["N", 0.8931, 0.9243, 0.4886], ["O", 0.2948, 0.5705, 0.7098], ["O", 0.5045, 0.3294, 0.5768], ["Zr", 0.7082, 0.2096, 0.7932], ["N", 0.0362, 0.5117, 0.5098], ["O", 0.6755, 0.2398, 0.5045], ["N", 0.7724, 0.7291, 0.5044], ["O", 0.2114, 0.9459, 0.9395], ["O", 0.3513, 0.1055, 0.8773], ["Zr", 0.095, 0.3759, 0.7557], ["O", 0.4726, 0.8851, 0.8596], ["O", 0.7904, 0.7397, 0.5915], ["O", 0.5683, 0.5778, 0.5991], ["N", 0.5026, 0.0367, 0.5208], ["Zr", 0.7917, 0.8882, 0.5485], ["O", 0.9151, 0.9516, 0.7174], ["N", 0.2306, 0.2401, 0.6094], ["O", 0.6754, 0.3963, 0.8049], ["O", 0.1542, 0.0451, 0.7293], ["O", 0.7446, 0.5411, 0.7474], ["Zr", 0.4219, 0.5058, 0.5673], ["Zr", 0.6732, 0.642, 0.5446], ["Hf", 0.9733, 0.5411, 0.9243], ["O", 0.791, 0.4998, 0.5702], ["Hf", 0.9727, 0.3293, 0.8507], ["N", 0.331, 0.4307, 0.9417], ["N", 0.7355, 0.2721, 0.7269], ["O", 0.0666, 0.7281, 0.5821], ["Zr", 0.1453, 0.1723, 0.673], ["Zr", 0.053, 0.7729, 0.8178], ["N", 0.6695, 0.6455, 0.8429], ["Zr", 0.4052, 0.2053, 0.7423], ["Zr", 0.8245, 0.8742, 0.7676], ["N", 0.113, 0.1122, 0.483], ["O", 0.0369, 0.4938, 0.595], ["O", 0.941, 0.4235, 0.7979], ["O", 0.857, 0.484, 0.8741], ["Zr", 0.8677, 0.0422, 0.8476], ["O", 0.2174, 0.8834, 0.6561], ["O", 0.7855, 0.059, 0.6564], ["O", 0.5394, 0.6665, 0.9475], ["Zr", 0.4826, 0.0617, 0.8357], ["Zr", 0.6841, 0.4539, 0.6252], ["O", 0.6042, 0.8153, 0.5537], ["O", 0.9144, 0.7016, 0.7769], ["Zr", 0.6518, 0.8274, 0.8511], ["Hf", 0.9302, 0.3997, 0.5433], ["Zr", 0.4329, 0.5984, 0.6744], ["O", 0.1585, 0.9861, 0.5647], ["O", 0.185, 0.7044, 0.4899], ["Zr", 0.8725, 0.626, 0.712], ["N", 0.7399, 0.7891, 0.7109], ["O", 0.5276, 0.2361, 0.941], ["Hf", 0.2392, 0.9365, 0.7718], ["Zr", 0.3817, 0.9401, 0.6638], ["O", 0.7896, 0.5721, 0.9507], ["O", 0.4854, 0.6565, 0.7427], ["Zr", 0.0953, 0.8919, 0.6112], ["N", 0.8647, 0.3831, 0.4805], ["O", 0.2149, 0.8885, 0.842], ["N", 0.8245, 0.2211, 0.8618], ["N", 0.8238, 0.5174, 0.6576], ["Zr", 0.9208, 0.6323, 0.6123], ["O", 0.9935, 0.1626, 0.9631], ["O", 0.3771, 0.8868, 0.736], ["O", 0.9775, 0.2713, 0.6402], ["N", 0.0247, 0.9337, 0.7956], ["O", 0.5764, 0.4458, 0.8913], ["Zr", 0.5947, 0.1576, 0.5525], ["Zr", 0.8802, 0.3419, 0.6858], ["N", 0.9206, 0.4027, 0.972], ["Zr", 0.4927, 0.4118, 0.8365], ["O", 0.5564, 0.1319, 0.7755], ["Zr", 0.8376, 0.8814, 0.6666], ["Zr", 0.6783, 0.1799, 0.9001], ["O", 0.3503, 0.684, 0.5613], ["Zr", 0.6153, 0.4111, 0.7343], ["O", 0.4704, 0.7739, 0.668], ["N", 0.8223, 0.0692, 0.7836], ["O", 0.3931, 0.8499, 0.9661], ["O", 0.7463, 0.0633, 0.5651], ["Zr", 0.1861, 0.4098, 0.6233], ["Zr", 0.4335, 0.85, 0.5495], ["Hf", 0.9969, 0.0887, 0.7592], ["O", 0.4009, 0.9401, 0.6018], ["O", 0.2817, 0.6872, 0.8917], ["O", 0.91, 0.9332, 0.5971], ["O", 0.7252, 0.7842, 0.9096], ["N", 0.5094, 0.2776, 0.6915], ["Zr", 0.8953, 0.8246, 0.9136], ["O", 0.8316, 0.8591, 0.8384], ["Zr", 0.3606, 0.2603, 0.9202]]}, "structure_after_r2scan": {"lattice_angstrom": [[11.361, 0.0, 0.0], [0.0, 11.361, 0.0], [0.0, 0.0, 31.204]], "sites_fractional": [["Ge", 0.9942, 0.009, 0.4591], ["Ge", 0.2162, 0.2204, 0.4698], ["Ge", 0.9744, 0.4738, 0.4584], ["Ge", 0.2636, 0.7753, 0.4525], ["Ge", 0.4634, 0.9836, 0.4671], ["Ge", 0.7536, 0.2725, 0.4596], ["Ge", 0.5066, 0.5169, 0.4556], ["Ge", 0.8046, 0.7979, 0.4568], ["Ge", 0.1243, 0.3629, 0.4131], ["Ge", 0.3634, 0.1278, 0.4148], ["Ge", 0.1202, 0.8856, 0.41], ["Ge", 0.3714, 0.6304, 0.409], ["Ge", 0.6228, 0.3792, 0.4105], ["Ge", 0.8669, 0.1301, 0.4125], ["Ge", 0.6262, 0.8853, 0.4158], ["Ge", 0.8855, 0.6323, 0.4107], ["Ge", 0.9971, 0.2489, 0.3657], ["Ge", 0.2507, 0.0035, 0.3652], ["Ge", 0.0061, 0.7528, 0.3638], ["Ge", 0.246, 0.4946, 0.3662], ["Ge", 0.4952, 0.2477, 0.3668], ["Ge", 0.747, 0.0025, 0.3659], ["Ge", 0.5075, 0.7545, 0.3666], ["Ge", 0.7522, 0.5066, 0.366], ["Ge", 0.125, 0.125, 0.3186], ["Ge", 0.375, 0.375, 0.3186], ["Ge", 0.125, 0.625, 0.3186], ["Ge", 0.375, 0.875, 0.3186], ["Ge", 0.625, 0.125, 0.3186], ["Ge", 0.875, 0.375, 0.3186], ["Ge", 0.625, 0.625, 0.3186], ["Ge", 0.875, 0.875, 0.3186], ["Ge", 0.0, 0.0, 0.2731], ["Ge", 0.25, 0.25, 0.2731], ["Ge", 0.0, 0.5, 0.2731], ["Ge", 0.25, 0.75, 0.2731], ["Ge", 0.5, 0.0, 0.2731], ["Ge", 0.75, 0.25, 0.2731], ["Ge", 0.5, 0.5, 0.2731], ["Ge", 0.75, 0.75, 0.2731], ["Ge", 0.125, 0.375, 0.2276], ["Ge", 0.375, 0.125, 0.2276], ["Ge", 0.125, 0.875, 0.2276], ["Ge", 0.375, 0.625, 0.2276], ["Ge", 0.625, 0.375, 0.2276], ["Ge", 0.875, 0.125, 0.2276], ["Ge", 0.625, 0.875, 0.2276], ["Ge", 0.875, 0.625, 0.2276], ["Ge", 0.0, 0.25, 0.182], ["Ge", 0.25, 0.0, 0.182], ["Ge", 0.0, 0.75, 0.182], ["Ge", 0.25, 0.5, 0.182], ["Ge", 0.5, 0.25, 0.182], ["Ge", 0.75, 0.0, 0.182], ["Ge", 0.5, 0.75, 0.182], ["Ge", 0.75, 0.5, 0.182], ["Ge", 0.125, 0.125, 0.1365], ["Ge", 0.375, 0.375, 0.1365], ["Ge", 0.125, 0.625, 0.1365], ["Ge", 0.375, 0.875, 0.1365], ["Ge", 0.625, 0.125, 0.1365], ["Ge", 0.875, 0.375, 0.1365], ["Ge", 0.625, 0.625, 0.1365], ["Ge", 0.875, 0.875, 0.1365], ["Ge", 0.0046, 0.0019, 0.0905], ["Ge", 0.2622, 0.2402, 0.0879], ["Ge", 0.0085, 0.4954, 0.091], ["Ge", 0.2477, 0.7488, 0.0883], ["Ge", 0.5065, 0.9904, 0.0907], ["Ge", 0.7433, 0.2555, 0.0926], ["Ge", 0.4967, 0.5, 0.0854], ["Ge", 0.7448, 0.7492, 0.0916], ["Ge", 0.1309, 0.3636, 0.0442], ["Ge", 0.3923, 0.1052, 0.0404], ["Ge", 0.1276, 0.8793, 0.0408], ["Ge", 0.3596, 0.6202, 0.0375], ["Ge", 0.6289, 0.3694, 0.0386], ["Ge", 0.8702, 0.1307, 0.0514], ["Ge", 0.6259, 0.8688, 0.0412], ["Ge", 0.8751, 0.6244, 0.0507], ["Ge", 0.9718, 0.2706, 0.0043], ["Ge", 0.2753, 0.9743, 0.9882], ["Ge", 0.9567, 0.7818, 0.0059], ["Ge", 0.2325, 0.4833, 0.9897], ["Ge", 0.5632, 0.1893, 0.9965], ["Ge", 0.7654, 0.9997, 0.0032], ["Ge", 0.4781, 0.7578, 0.9926], ["Ge", 0.7932, 0.4793, 0.0012], ["Zr", 0.2425, 0.4932, 0.8909], ["N", 0.9363, 0.7224, 0.6655], ["O", 0.5436, 0.2156, 0.8523], ["O", 0.5332, 0.1288, 0.6214], ["O", 0.6226, 0.8542, 0.7866], ["Zr", 0.8802, 0.1129, 0.6085], ["O", 0.9865, 0.2142, 0.7206], ["N", 0.3215, 0.0661, 0.7951], ["Hf", 0.625, 0.1345, 0.678], ["O", 0.1081, 0.1952, 0.8848], ["Hf", 0.2932, 0.5952, 0.7721], ["O", 0.071, 0.4401, 0.8832], ["Zr", 0.2983, 0.8371, 0.8931], ["O", 0.9658, 0.7022, 0.9554], ["O", 0.1559, 0.3349, 0.6865], ["O", 0.1285, 0.5444, 0.9521], ["O", 0.728, 0.2737, 0.6374], ["N", 0.041, 0.2065, 0.8063], ["O", 0.9604, 0.4579, 0.7188], ["N", 0.5272, 0.5318, 0.5109], ["Zr", 0.1511, 0.6098, 0.542], ["Zr", 0.6364, 0.5861, 0.9116], ["Hf", 0.5412, 0.8055, 0.7297], ["Zr", 0.2208, 0.1938, 0.8297], ["O", 0.5441, 0.9793, 0.6954], ["O", 0.1578, 0.4932, 0.7866], ["O", 0.3695, 0.5396, 0.8295], ["N", 0.3684, 0.8603, 0.4836], ["O", 0.2394, 0.4597, 0.5587], ["O", 0.2385, 0.2683, 0.7668], ["O", 0.9587, 0.9702, 0.8969], ["N", 0.6822, 0.1049, 0.9691], ["N", 0.6605, 0.0156, 0.8691], ["N", 0.3153, 0.3291, 0.8628], ["O", 0.029, 0.0409, 0.6409], ["Zr", 0.4044, 0.2554, 0.6346], ["N", 0.8666, 0.8939, 0.9778], ["O", 0.4566, 0.353, 0.7721], ["Zr", 0.7774, 0.5266, 0.8154], ["O", 0.3147, 0.1147, 0.6824], ["Zr", 0.1317, 0.1426, 0.5521], ["O", 0.1885, 0.7358, 0.7792], ["N", 0.3516, 0.4467, 0.6328], ["N", 0.9682, 0.2113, 0.5589], ["O", 0.973, 0.6911, 0.8765], ["O", 0.5697, 0.4912, 0.6797], ["Hf", 0.0859, 0.0698, 0.9264], ["O", 0.2426, 0.1223, 0.9607], ["N", 0.8861, 0.9133, 0.4891], ["O", 0.278, 0.5601, 0.7099], ["O", 0.5031, 0.3251, 0.5804], ["Zr", 0.6916, 0.1995, 0.7936], ["N", 0.0269, 0.5041, 0.5123], ["O", 0.6718, 0.2315, 0.5059], ["N", 0.757, 0.7185, 0.5028], ["O", 0.1857, 0.9194, 0.9379], ["O", 0.3392, 0.0917, 0.8784], ["Zr", 0.0747, 0.3613, 0.7582], ["O", 0.4563, 0.8732, 0.86], ["O", 0.7833, 0.7225, 0.5888], ["O", 0.5574, 0.5695, 0.5989], ["N", 0.4963, 0.0296, 0.5216], ["Zr", 0.7792, 0.875, 0.5486], ["O", 0.9012, 0.9375, 0.7208], ["N", 0.2185, 0.2278, 0.6106], ["O", 0.6595, 0.3854, 0.807], ["O", 0.1379, 0.0319, 0.7318], ["O", 0.7269, 0.5297, 0.7496], ["Zr", 0.4122, 0.4941, 0.5684], ["Zr", 0.664, 0.6279, 0.5438], ["Hf", 0.9618, 0.5351, 0.9257], ["O", 0.7782, 0.484, 0.5705], ["Hf", 0.9572, 0.3174, 0.8542], ["N", 0.307, 0.4059, 0.9462], ["N", 0.7191, 0.2612, 0.7284], ["O", 0.059, 0.7127, 0.5847], ["Zr", 0.1292, 0.159, 0.6753], ["Zr", 0.0419, 0.7591, 0.8197], ["N", 0.6533, 0.6311, 0.8461], ["Zr", 0.3877, 0.1933, 0.7439], ["Zr", 0.8098, 0.8572, 0.7704], ["N", 0.1061, 0.1052, 0.4844], ["O", 0.0209, 0.4751, 0.597], ["O", 0.9231, 0.4035, 0.8001], ["O", 0.8469, 0.4697, 0.8754], ["Zr", 0.8455, 0.0307, 0.8488], ["O", 0.2067, 0.8726, 0.6573], ["O", 0.7731, 0.0471, 0.6582], ["O", 0.5163, 0.6682, 0.9483], ["Zr", 0.469, 0.0489, 0.8367], ["Zr", 0.6674, 0.441, 0.6249], ["O", 0.5947, 0.8037, 0.5541], ["O", 0.8961, 0.6862, 0.78], ["Zr", 0.6324, 0.8145, 0.8531], ["Hf", 0.9211, 0.3869, 0.545], ["Zr", 0.4177, 0.5877, 0.6756], ["O", 0.144, 0.9729, 0.5659], ["O", 0.1772, 0.6956, 0.4892], ["Zr", 0.8552, 0.6103, 0.7127], ["N", 0.7267, 0.7767, 0.7132], ["O", 0.5067, 0.2242, 0.9428], ["Hf", 0.227, 0.9234, 0.7727], ["Zr", 0.3714, 0.9298, 0.6644], ["O", 0.7739, 0.5621, 0.9517], ["O", 0.4706, 0.6431, 0.7431], ["Zr", 0.0832, 0.878, 0.6131], ["N", 0.8607, 0.3746, 0.4808], ["O", 0.1998, 0.8724, 0.8428], ["N", 0.8101, 0.2077, 0.8653], ["N", 0.8087, 0.5042, 0.6584], ["Zr", 0.9093, 0.6175, 0.6132], ["O", 0.9952, 0.1593, 0.9655], ["O", 0.3648, 0.8771, 0.7373], ["O", 0.9618, 0.2509, 0.6429], ["N", 0.0034, 0.9177, 0.7986], ["O", 0.5548, 0.4382, 0.8951], ["Zr", 0.5879, 0.1498, 0.5535], ["Zr", 0.8635, 0.3274, 0.6867], ["N", 0.9123, 0.3975, 0.9746], ["Zr", 0.4805, 0.4015, 0.8387], ["O", 0.541, 0.1193, 0.7764], ["Zr", 0.8259, 0.8699, 0.6699], ["Zr", 0.6604, 0.1686, 0.9021], ["O", 0.3408, 0.6753, 0.5608], ["Zr", 0.5976, 0.4006, 0.7353], ["O", 0.4566, 0.763, 0.669], ["N", 0.8048, 0.0582, 0.7855], ["O", 0.3873, 0.8695, 0.9646], ["O", 0.7349, 0.0501, 0.5663], ["Zr", 0.1735, 0.3966, 0.6245], ["Zr", 0.4243, 0.839, 0.5503], ["Hf", 0.9816, 0.075, 0.7621], ["O", 0.3885, 0.9293, 0.6019], ["O", 0.27, 0.6712, 0.894], ["O", 0.8965, 0.9187, 0.5978], ["O", 0.7055, 0.7738, 0.9123], ["N", 0.4943, 0.2637, 0.6933], ["Zr", 0.8753, 0.8136, 0.9144], ["O", 0.8106, 0.8472, 0.8414], ["Zr", 0.3395, 0.2401, 0.923]]}, "definitions": "The barrier for holes is the channel's valence edge less the insulator's, and that for electrons is the insulator's conduction edge less the channel's. By our own rule, the glass's valence edge passes over one filled level for every 20 anions, which in oxides usually puts it 0.2 to 0.7 eV under the highest, and with nitrogen can put it further. Its conduction edge passes over up to as many empty levels that are spread over fewer than ten atoms.", "run_times": ["r²SCAN and HSE06 on the channel's crystal in our DFT code (8 atoms): 44 s on 16 vCPUs (Intel Xeon).", "melt, quench and vibrations of the glass with PET-MAD, 6 runs (96 atoms): 1,234 to 2,062 s each on 4 vCPUs (AMD EPYC, Intel Xeon).", "r²SCAN relaxation of the glass in our DFT code, 6 runs (96 atoms): 210 to 703 s each on 16 vCPUs (AMD EPYC, Intel Xeon).", "levels of the glass in our DFT code, once with HSE06 and twice with dielectric-dependent PBE0, 6 runs (96 atoms): 245 to 537 s each on 16 vCPUs (AMD EPYC, Intel Xeon).", "melt and quench of the insulator on the channel with PET-MAD, 10 runs (228 atoms): 616 to 1,154 s each on 16 vCPUs (AMD EPYC, Intel Xeon).", "r²SCAN relaxation of the stack in our DFT code, 10 runs (228 atoms): 273 to 1,086 s each on 16 vCPUs (AMD EPYC, Intel Xeon)."]}